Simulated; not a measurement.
{"formula": "CaIr2Ga2", "space_group": "P4/nmm", "property": "orbital make-up of the electronic states", "method": {"name": "r²SCAN, with Löwdin's projections of the states", "program": "our DFT code", "known_error": "In our tests on 61 crystals, our DFT code and VASP agreed within 0.05 eV on a centre and 1 point on a share nine times in ten, but another choice of orbitals often changes a share by 10 to 60% of itself, and typically moves a centre by 0.1 eV, or by 0.3 for an early metal's d and 0.7 for a metal's p."}, "notes": ["Our DFT code projects the states on free atoms' orbitals, made orthogonal by Löwdin's method, and our own script averages over energy, so counts and shares are approximate.", "A shell's centre is the mean energy of the middle 80% of its filled states, over all its element's atoms, and its marks are the means around their 10% and 90% points. Its count includes its share of the bonds, so a formally empty shell has one too.", "Energies are from the Fermi level, and states are counted down to −12 eV, or −17 for Ga 4s and Ga 4p. A shell may have gaps between its marks, so its centre is a mean and needn't be a level. Weight in a distant band can pull a mark far out, and the centre too.", "Densities of states are of both spins, and are converged to about 5%, except beside narrow peaks and in dips. Those at the Fermi level are averaged over about 0.1 eV, so beside a steep edge they take in its tail.", "The rest of the states lies in shells that aren't named, such as most elements' outer s, or in no orbital, as between the atoms. Most metals' empty p shells aren't projected on, so their neighbours' counts and shares take in part of that weight.", "The empty d shell of Ca is projected on for the shares, and not for the counts.", "The d shell of Ca is wide enough to take in part of the neighbours' states, so its weight at the Fermi level can be too high.", "These states are calculated without spin–orbit coupling, which would split Ir 5d."], "structure": {"origin_choice": 2, "cell": {"a": 4.237, "c": 10.121}, "sites": [["Ca", "2c", 0.25, 0.25, 0.2383], ["Ir", "2a", 0.75, 0.25, 0], ["Ir", "2c", 0.25, 0.25, 0.6289], ["Ga", "2b", 0.75, 0.25, 0.5], ["Ga", "2c", 0.25, 0.25, 0.8727]], "relaxed_in": "r²SCAN", "starting_structure": "a calculated one from the Open Quantum Materials Database"}, "values": {"filled_shells": {"Ir 5d": {"electrons_per_atom": 8.3, "centre_eV": -2.4, "lower_mark_eV": -4.5, "upper_mark_eV": -1.0}, "Ga 4s": {"electrons_per_atom": 1.2, "centre_eV": -7.0, "lower_mark_eV": -9.0, "upper_mark_eV": -2.7}, "Ga 4p": {"electrons_per_atom": 2.2, "centre_eV": -3.44, "lower_mark_eV": -6.5, "upper_mark_eV": -0.9}}, "states_at_the_fermi_level_per_eV_per_atom": 0.32, "mean_states_per_eV_per_atom_in_ranges_from_the_fermi_level": {"−1.5 to 0 eV": 0.63, "−0.3 to 0 eV": 0.36, "0 to 0.3 eV": 0.34, "0 to 1.5 eV": 0.38}, "shares_at_the_fermi_level_percent": {"Ir 5d": 44, "Ga 4p": 32, "Ca 3d": 9, "Ga 4s": 6, "the rest": 10}, "states_at_the_fermi_level_per_eV_per_atom_of_its_element": {"Ca 3d": 0.14, "Ir 5d": 0.34, "Ga 4s": 0.049, "Ga 4p": 0.25}}, "ground_state": {"method": "r²SCAN", "program": "our DFT code", "energy_above_hull_meV_per_atom": 0, "magnetic_order": "none"}, "notes_on_the_results": {"notes": ["Within 1.5 eV of the Fermi level the density of states, per eV and atom and averaged over about 0.1 eV, is highest (1.00) at −1.15 eV. Within 1.5 eV of the Fermi level it is lowest (0.31) at +0.05 eV."]}, "run_times": {"this_property": ["Our DFT code, r²SCAN single point with density of states, 2 runs (10 atoms, 324 k-points, 1,792-point k-mesh for the density of states): 19 s each on 16 vCPUs (AMD EPYC).", "Of these, the runs added for the analysis of the shells (methods run: r²SCAN) used 5.1 vCPU-minutes.", "Of these, the runs added for the analysis of the Fermi level (methods run: r²SCAN) used 5.1 vCPU-minutes.", "A calculation may also rest on runs that weren't added for it."]}}